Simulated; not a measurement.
{"formula": "Lu2TiO5", "space_group": "Pnma", "property": "spin–orbit splittings at the band edges", "method": {"name": "r²SCAN with spin–orbit coupling", "program": "dft", "known_error": "In our tests on 11 semiconductors with no atom heavier than tellurium, r²SCAN's split-off energies were typically 5% under the measured ones (in Carrier and Wei, arXiv:cond-mat/0403409), while its gaps are usually too narrow, and its spin splittings have had only one test against measurement (Sakano et al., arXiv:1205.3005)."}, "notes": ["The bands, and so the gap, were made self-consistent with spin–orbit coupling, with no atom moved.", "The crystal has an inversion, which with time reversal keeps every level twofold, so no band's spins are split.", "r²SCAN puts lutetium's filled 4f level too high, so it may form the valence top here or mix into it, where a real crystal's doesn't.", "Coordinates of k are in the reciprocal axes of the conventional cell.", "The remaining notes are on the crystal's structure and ground state.", "In a wide-gap oxide of Ti, V, Nb, Ta, Mo or W, the gap in r²SCAN is typically 0 to 15% below the measured edge of absorption, by our tests."], "caution": "The crystal's structure or ground state is in some doubt; see the notes after the results.", "values": {"r²SCAN_gap_without_the_coupling_eV": 3.66, "r²SCAN_gap_with_the_coupling_eV": 3.58, "valence_top_at": "near k = (0, 0.39, 0)", "conduction_bottom_at": "Γ", "valence_spin_splitting_meV": 0, "valence_spin_splitting_coefficient_α_eV_Å": 0, "conduction_spin_splitting_meV": 0, "conduction_spin_splitting_coefficient_α_eV_Å": 0}, "structure": {"cell": {"a": 10.167, "b": 3.612, "c": 11.136}, "sites": [["Lu", "4c", 0.1203, 0.25, 0.2249], ["Lu", "4c", 0.1354, 0.25, 0.556], ["Ti", "4c", 0.1692, 0.25, 0.883], ["O", "4c", 0.2246, 0.25, 0.0458], ["O", "4c", 0.2504, 0.25, 0.7295], ["O", "4c", 0.2635, 0.25, 0.3856], ["O", "4c", 0.4947, 0.25, 0.106], ["O", "4c", 0.4991, 0.25, 0.6523]], "relaxed_in": "r²SCAN", "starting_structure": "a calculated one from the Materials Project"}, "ground_state": {"method": "r²SCAN", "program": "dft", "energy_above_hull_meV_per_atom": 0, "magnetic_order": "none"}, "notes_on_the_results": {"notes": ["Without the coupling, neither edge is a threefold level that lies clear of the other bands, so no split-off energy is given.", "The remaining notes are on the crystal's structure and ground state.", "Learned potentials relaxed some other structures of this formula and put them higher, and DFT didn't calculate them, so one may still be lower."]}, "run_times": {"this_property": ["r²SCAN+SOC single point with band energies (32 atoms, 24 k-points, with a search for the band edges over many further k-points): 72 s on 16 vCPUs (AMD EPYC)."]}}